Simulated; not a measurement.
{"formula": "PbAlO(BO3)", "space_group": "Pnma", "property": "the elastic constants, and the bulk, shear and Young's moduli", "method": {"name": "small strains, starting from the crystal as relaxed in SCAN", "program": "VASP 6.6.1", "run_in": "SCAN", "as_run": ["VASP strained the relaxed crystal, in SCAN."], "by_quantity": ["bulk modulus: SCAN, Hill's mean"], "in_general": "The cell is strained slightly along each independent direction, its atoms are relaxed, and the elastic constants are read from the stresses, in the ground state's own method and magnetic order. The moduli are Hill's means for a dense polycrystal at 0 K. They say how a perfect crystal gives at first, and nothing of when it yields or breaks. Our DFT code, VASP or ABINIT gives the forces and stresses, and our own scripts fit the constants to them. Outside our DFT code they also relax the atoms, and they correct VASP's stress for its cutoff."}, "notes": ["VASP strained the relaxed crystal, in SCAN."], "caution": "Some of these results are doubtful; see the notes after them.", "structure": {"cell": {"a": 6.962, "b": 5.739, "c": 8.033}, "sites": [["Pb", "4c", 0.0642, 0.25, 0.3632], ["Al", "4a", 0, 0, 0], ["B", "4c", 0.2712, 0.25, 0.7575], ["O", "4c", 0.1655, 0.25, 0.9019], ["O", "4c", 0.401, 0.25, 0.3891], ["O", "8d", 0.1733, 0.5439, 0.1841]], "relaxed_in": "SCAN", "starting_structure": "a measured one from the Crystallography Open Database"}, "values": {"bulk_modulus_in_GPa": 92, "shear_modulus_in_GPa": 58, "Young's_modulus_in_GPa": 144}, "notes_on_the_results": {"notes": ["Elastic constants in GPa (atoms relaxed under strains of about 1%, x along a and y in the plane of a and b): C₁₁ = 102, C₁₂ = 33.1, C₁₃ = 89.5, C₂₂ = 241, C₂₃ = 68.9, C₃₃ = 160, C₄₄ = 95.0, C₅₅ = 82.2, C₆₆ = 62.6.", "A polycrystal, by Hill's mean: bulk modulus 91.7 GPa, shear modulus 58.0 GPa, Young's modulus 144 GPa, Poisson's ratio 0.24. The crystal is so anisotropic that the mean is only a rough guide, since Reuss's and Voigt's bounds put the shear modulus between 47.2 and 68.7 GPa."]}, "run_times": {"this_calculation": ["The learned potential PET-OMat, finite-difference Hessian to precondition DFT's relaxation, 7 runs (28 atoms): 10 to 17 s each on 4 vCPUs (AMD EPYC), summing to 1.8 min.", "VASP, SCAN relaxation in a fixed cell for the elastic constants, 7 runs (28 atoms, 72 k-points): from 10 min (4 steps) to 44 min (8 steps) on 16 vCPUs, summing to 2.9 h.", "Together these used 46 vCPU-hours."]}}